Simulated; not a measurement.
{"material": "amorphous Ti₀.₈Nd₀.₂O₁.₉ on GaP", "family": "amorphous insulators on silicon, germanium and other cubic channels", "design": {"channel": "GaP", "host": "Ti", "guest": "Nd", "share": 0.2, "nitrogen": 0}, "what": "one periodic stack of amorphous Ti₀.₈Nd₀.₂O₁.₉ and GaP(001), with two interfaces", "formula": "Ga48Nd8Ti32O88P40", "method": "A stack is periodic, with two abrupt interfaces on GaP(001), and has no native oxide, interlayer, hydrogen or fixed charge. Both of the channel's faces end in Ga. The insulator has just enough extra anions to take the electrons of the faces' cut bonds. The insulator was melted and quenched between the faces by the learned potential PET-MAD, with every mass set to 25 u, under restraints that keep the channel whole, its back bonds free of anions, the anions apart and the film unpolarised. Then r²SCAN relaxed it for up to about eight steps at one k-point, with the channel's inner planes held, and lined up the two sides by the potentials at their atoms. The insulator's edges are medians over 6 cells of the glass alone, which PET-MAD quenched and r²SCAN relaxed. They are from PBE0 with 1/ε∞ of exact exchange, in one snapshot of PET-MAD's zero-point and 300 K vibrations. The channel's edges are HSE06's at r²SCAN's lattice, with the valence edge raised as spin–orbit coupling raises r²SCAN's. The code is our DFT code, but for the channel's lattice and spin–orbit shift and the glass's ε∞, which are VASP's.", "check_against_measurements": {"summary": "This method failed its check, against internal photoemission from one group on 12 channels and photoemission from seven groups on silicon. Between channels, a change in the insulator's conduction edge over the channel's valence edge was 0.68 eV off (root mean square), where 0.5 was allowed and predicting no change gives 0.70. A change of insulator was 0.69 eV off for electrons, against 0.64, and 0.87 for holes, against 0.92. Without silica, both were about twice as far off as predicting no change. Against internal photoemission, the conduction edges of insulators other than silica lay 0.5 eV too low on silicon, on average, and 0.5 eV too high on germanium. Barriers for holes were 0.7 eV too high on average, and Al₂O₃'s and HfO₂'s on silicon 0.9 to 2.3 eV too high. Nine of the alloy channels weren't compared, SiGe among them. The channel's gap, which the barrier for electrons subtracts, is unchecked, as are the density, the permittivity and the bonds.", "properties": {}}, "known_limit": "Where our DFT code holds a lanthanide's 4f shell in the core, it uses pslibrary's PAW files with an added f projector. That projector was set by agreement with VASP, so a repeat in VASP isn't wholly independent.", "caveats": ["The potential feels no long-range field, and it sets where the ions near the interface end up, and so the interface's dipole. Melting eight pairs again in r²SCAN moved their mean barriers by up to 0.7 eV, and the standard errors leave that out.", "A stack has a gap if r²SCAN gives it over 0.3 eV at its one k-point. The others are averaged in, and the mean is unsound if they are the majority.", "The learned potential treated Nd as La. DFT has Nd with its 4f shell in the core, so the edges leave out any 4f levels.", "By our own rule, a cell is partly crystallised if its cations' strongest Bragg peak is over half a perfect crystal's. Glassy ones have 0.15 to 0.4 of it, and some lie between.", "The hybrid's gaps of these glasses can miss those of real films by about 2 eV either way. Silica's is 9.9 eV against a measured 8.9 (Afanas'ev and Stesmans, 2000)."], "this_stack": {"electron_barrier_ev": 0.433, "hole_barrier_ev": 2.1, "r2scan_gap_at_one_k_point_ev": 1.842}, "mean_of_all_stacks": {"electron_barrier_ev": 0.307, "hole_barrier_ev": 2.226, "percent_with_a_gap": 100.0}, "partly_crystallised": false, "strongest_bragg_peak_of_the_cations": 0.273, "mean_atom_of_the_channel_faces": {"bonds_to_insulator_anions": 2.062, "bonds_to_insulator_cations": 0.188, "bonds_along_the_face": 0.0, "share_with_under_four_bonds": 0.0}, "largest_force_left_ev_angstrom": 0.346, "quench_ps": 14.7, "structure_from_learned_potential": {"lattice_angstrom": [[10.9, 0.0, 0.0], [0.0, 10.9, 0.0], [0.0, 0.0, 30.921]], "sites_fractional": [["Ga", 0.0223, 0.0184, 0.4445], ["Ga", 0.2433, 0.22, 0.4489], ["Ga", 0.0179, 0.5169, 0.4391], ["Ga", 0.2617, 0.7688, 0.4406], ["Ga", 0.501, 0.9971, 0.4308], ["Ga", 0.7272, 0.2264, 0.4419], ["Ga", 0.5102, 0.518, 0.4334], ["Ga", 0.7482, 0.7338, 0.4437], ["P", 0.1314, 0.3663, 0.4026], ["P", 0.3708, 0.1277, 0.3946], ["P", 0.1279, 0.8829, 0.3969], ["P", 0.3735, 0.6331, 0.3949], ["P", 0.625, 0.3711, 0.3972], ["P", 0.876, 0.1244, 0.4003], ["P", 0.6408, 0.8726, 0.3971], ["P", 0.8777, 0.6246, 0.3969], ["Ga", 0.0005, 0.2512, 0.3551], ["Ga", 0.2492, 0.0002, 0.3514], ["Ga", 0.0039, 0.7541, 0.3536], ["Ga", 0.2483, 0.4978, 0.3543], ["Ga", 0.4985, 0.2512, 0.3519], ["Ga", 0.7571, 0.0027, 0.3528], ["Ga", 0.5051, 0.7528, 0.3524], ["Ga", 0.7511, 0.4991, 0.3528], ["P", 0.125, 0.125, 0.3084], ["P", 0.375, 0.375, 0.3084], ["P", 0.125, 0.625, 0.3084], ["P", 0.375, 0.875, 0.3084], ["P", 0.625, 0.125, 0.3084], ["P", 0.875, 0.375, 0.3084], ["P", 0.625, 0.625, 0.3084], ["P", 0.875, 0.875, 0.3084], ["Ga", 0.0, 0.0, 0.2644], ["Ga", 0.25, 0.25, 0.2644], ["Ga", 0.0, 0.5, 0.2644], ["Ga", 0.25, 0.75, 0.2644], ["Ga", 0.5, 0.0, 0.2644], ["Ga", 0.75, 0.25, 0.2644], ["Ga", 0.5, 0.5, 0.2644], ["Ga", 0.75, 0.75, 0.2644], ["P", 0.125, 0.375, 0.2203], ["P", 0.375, 0.125, 0.2203], ["P", 0.125, 0.875, 0.2203], ["P", 0.375, 0.625, 0.2203], ["P", 0.625, 0.375, 0.2203], ["P", 0.875, 0.125, 0.2203], ["P", 0.625, 0.875, 0.2203], ["P", 0.875, 0.625, 0.2203], ["Ga", 0.0, 0.25, 0.1763], ["Ga", 0.25, 0.0, 0.1763], ["Ga", 0.0, 0.75, 0.1763], ["Ga", 0.25, 0.5, 0.1763], ["Ga", 0.5, 0.25, 0.1763], ["Ga", 0.75, 0.0, 0.1763], ["Ga", 0.5, 0.75, 0.1763], ["Ga", 0.75, 0.5, 0.1763], ["P", 0.125, 0.125, 0.1322], ["P", 0.375, 0.375, 0.1322], ["P", 0.125, 0.625, 0.1322], ["P", 0.375, 0.875, 0.1322], ["P", 0.625, 0.125, 0.1322], ["P", 0.875, 0.375, 0.1322], ["P", 0.625, 0.625, 0.1322], ["P", 0.875, 0.875, 0.1322], ["Ga", 0.0062, 0.999, 0.0879], ["Ga", 0.251, 0.249, 0.0834], ["Ga", 0.9967, 0.5032, 0.0863], ["Ga", 0.2515, 0.7496, 0.0877], ["Ga", 0.4949, 0.0043, 0.0886], ["Ga", 0.7462, 0.2564, 0.0906], ["Ga", 0.4962, 0.4978, 0.0881], ["Ga", 0.7551, 0.7477, 0.0893], ["P", 0.1127, 0.376, 0.0397], ["P", 0.3896, 0.1263, 0.0365], ["P", 0.1411, 0.884, 0.0423], ["P", 0.373, 0.6195, 0.0432], ["P", 0.6229, 0.3752, 0.0438], ["P", 0.8748, 0.1335, 0.0501], ["P", 0.6196, 0.8674, 0.0513], ["P", 0.8804, 0.6387, 0.0391], ["Ga", 0.96, 0.267, 0.9984], ["Ga", 0.3038, 0.9668, 0.9931], ["Ga", 0.0307, 0.755, 0.9969], ["Ga", 0.227, 0.5187, 0.9992], ["Ga", 0.5534, 0.2199, 0.993], ["Ga", 0.7429, 0.003, 0.0166], ["Ga", 0.5073, 0.7457, 0.0031], ["Ga", 0.7339, 0.5176, 0.0033], ["O", 0.7017, 0.3811, 0.7348], ["O", 0.5099, 0.781, 0.7533], ["O", 0.7869, 0.7322, 0.5019], ["O", 0.3549, 0.2651, 0.4948], ["Ti", 0.3888, 0.4209, 0.5421], ["O", 0.1722, 0.1367, 0.8056], ["O", 0.1754, 0.8826, 0.7947], ["O", 0.72, 0.5086, 0.5328], ["Nd", 0.8617, 0.1927, 0.7272], ["O", 0.6168, 0.6326, 0.4577], ["O", 0.8837, 0.0191, 0.9013], ["O", 0.399, 0.8897, 0.4611], ["O", 0.2038, 0.5499, 0.8858], ["O", 0.4717, 0.4978, 0.4923], ["Ti", 0.6487, 0.4312, 0.7908], ["Ti", 0.4227, 0.4067, 0.9162], ["Ti", 0.5834, 0.3284, 0.693], ["Ti", 0.125, 0.6696, 0.6771], ["Ti", 0.4874, 0.5907, 0.632], ["Ti", 0.8498, 0.4084, 0.9159], ["Ti", 0.7337, 0.3184, 0.5449], ["O", 0.0611, 0.7305, 0.8579], ["Ti", 0.6315, 0.6566, 0.9073], ["O", 0.2477, 0.7699, 0.5029], ["Ti", 0.2548, 0.1014, 0.6833], ["O", 0.3904, 0.7295, 0.6453], ["O", 0.6787, 0.2324, 0.6575], ["O", 0.265, 0.4004, 0.768], ["O", 0.0473, 0.8357, 0.9429], ["O", 0.9876, 0.317, 0.7707], ["O", 0.7071, 0.8638, 0.8033], ["O", 0.5094, 0.2198, 0.7227], ["O", 0.4746, 0.5747, 0.8994], ["Ti", 0.5877, 0.6052, 0.5189], ["O", 0.8258, 0.3784, 0.9756], ["Ti", 0.4918, 0.1748, 0.5112], ["O", 0.932, 0.8972, 0.6972], ["O", 0.8206, 0.911, 0.9749], ["O", 0.9553, 0.0189, 0.7756], ["Ti", 0.0583, 0.0128, 0.9324], ["O", 0.6456, 0.0535, 0.8794], ["O", 0.6297, 0.6389, 0.6437], ["Nd", 0.7937, 0.7767, 0.6474], ["O", 0.1015, 0.3271, 0.8521], ["O", 0.1769, 0.0388, 0.6315], ["Ti", 0.8699, 0.6255, 0.5357], ["O", 0.6229, 0.639, 0.9712], ["O", 0.7533, 0.7285, 0.734], ["O", 0.5745, 0.7122, 0.8458], ["O", 0.4317, 0.8878, 0.8513], ["O", 0.4859, 0.544, 0.5717], ["O", 0.2995, 0.0412, 0.7376], ["O", 0.3506, 0.3485, 0.5935], ["Ti", 0.2486, 0.3794, 0.6385], ["Ti", 0.6359, 0.1791, 0.835], ["O", 0.9125, 0.1414, 0.6447], ["Ti", 0.7442, 0.109, 0.6222], ["O", 0.589, 0.1277, 0.4636], ["O", 0.5428, 0.5482, 0.7742], ["O", 0.0396, 0.7048, 0.5464], ["Nd", 0.5215, 0.9983, 0.7316], ["Ti", 0.3936, 0.7118, 0.8574], ["O", 0.0142, 0.421, 0.9243], ["O", 0.948, 0.9217, 0.6084], ["O", 0.7237, 0.1542, 0.5665], ["O", 0.7554, 0.5522, 0.9045], ["Nd", 0.9537, 0.1581, 0.8412], ["O", 0.9894, 0.5224, 0.4993], ["O", 0.4163, 0.8562, 0.9742], ["O", 0.7393, 0.0052, 0.7317], ["Ti", 0.026, 0.9797, 0.6546], ["O", 0.1468, 0.6271, 0.4513], ["Ti", 0.5997, 0.9054, 0.8478], ["O", 0.3012, 0.8771, 0.5742], ["Ti", 0.1228, 0.3864, 0.7953], ["Nd", 0.352, 0.5681, 0.7408], ["O", 0.2775, 0.264, 0.6788], ["Ti", 0.1421, 0.6175, 0.5118], ["Ti", 0.7475, 0.9799, 0.9279], ["O", 0.8121, 0.2861, 0.8827], ["O", 0.2456, 0.5023, 0.5346], ["Ti", 0.1024, 0.7259, 0.7996], ["O", 0.9184, 0.3739, 0.6836], ["O", 0.0154, 0.1588, 0.9578], ["O", 0.9668, 0.9291, 0.4891], ["O", 0.7616, 0.5414, 0.802], ["O", 0.0688, 0.5447, 0.7943], ["O", 0.8466, 0.3595, 0.5875], ["O", 0.326, 0.3035, 0.8856], ["Ti", 0.3091, 0.8738, 0.6325], ["O", 0.1014, 0.0377, 0.8774], ["O", 0.967, 0.6377, 0.6758], ["Ti", 0.6363, 0.7103, 0.7777], ["O", 0.7885, 0.2878, 0.4923], ["O", 0.522, 0.7621, 0.5323], ["O", 0.2259, 0.5353, 0.6621], ["O", 0.3893, 0.9931, 0.6633], ["O", 0.4484, 0.0296, 0.532], ["O", 0.4756, 0.4585, 0.6728], ["Ti", 0.1429, 0.0236, 0.766], ["Ti", 0.1679, 0.401, 0.9003], ["O", 0.5736, 0.3352, 0.8344], ["O", 0.3096, 0.6669, 0.8128], ["O", 0.5372, 0.065, 0.8089], ["O", 0.1513, 0.8256, 0.6539], ["O", 0.6695, 0.8322, 0.9047], ["O", 0.7624, 0.1968, 0.8002], ["O", 0.9574, 0.7591, 0.7761], ["O", 0.2311, 0.0256, 0.9434], ["O", 0.1022, 0.3406, 0.6164], ["O", 0.0915, 0.0841, 0.7067], ["Nd", 0.3, 0.0653, 0.8647], ["O", 0.8352, 0.6643, 0.5879], ["Ti", 0.1395, 0.7077, 0.9081], ["Ti", 0.9449, 0.3141, 0.6319], ["Ti", 0.8508, 0.8934, 0.7521], ["O", 0.6605, 0.0965, 0.9733], ["O", 0.1662, 0.682, 0.7326], ["O", 0.139, 0.1117, 0.4734], ["Ti", 0.3988, 0.8647, 0.5226], ["Nd", 0.0772, 0.9177, 0.5454], ["O", 0.5539, 0.3052, 0.5414], ["Nd", 0.9026, 0.5464, 0.7425], ["O", 0.2904, 0.4275, 0.9535], ["O", 0.1306, 0.6334, 0.9704], ["O", 0.6855, 0.9682, 0.6372], ["O", 0.5296, 0.3169, 0.9447], ["O", 0.2831, 0.7751, 0.8986]]}, "structure_after_r2scan": {"lattice_angstrom": [[10.9, 0.0, 0.0], [0.0, 10.9, 0.0], [0.0, 0.0, 30.921]], "sites_fractional": [["Ga", 0.0223, 0.0199, 0.4478], ["Ga", 0.2435, 0.227, 0.4468], ["Ga", 0.0092, 0.5148, 0.4373], ["Ga", 0.2555, 0.764, 0.4404], ["Ga", 0.4955, 0.9927, 0.432], ["Ga", 0.7208, 0.2218, 0.4448], ["Ga", 0.5085, 0.5159, 0.4349], ["Ga", 0.7423, 0.7288, 0.4448], ["P", 0.1292, 0.3687, 0.4011], ["P", 0.3706, 0.127, 0.3945], ["P", 0.1234, 0.8833, 0.398], ["P", 0.3724, 0.6311, 0.3953], ["P", 0.6239, 0.369, 0.3985], ["P", 0.8723, 0.1224, 0.4024], ["P", 0.6379, 0.871, 0.3979], ["P", 0.8711, 0.6248, 0.3958], ["Ga", 0.9982, 0.2486, 0.3557], ["Ga", 0.2468, 0.999, 0.352], ["Ga", 0.0024, 0.7536, 0.3538], ["Ga", 0.2475, 0.4981, 0.354], ["Ga", 0.4987, 0.2503, 0.3521], ["Ga", 0.7554, 0.0016, 0.3536], ["Ga", 0.5038, 0.7515, 0.3528], ["Ga", 0.7481, 0.4966, 0.3527], ["P", 0.125, 0.125, 0.3084], ["P", 0.375, 0.375, 0.3084], ["P", 0.125, 0.625, 0.3084], ["P", 0.375, 0.875, 0.3084], ["P", 0.625, 0.125, 0.3084], ["P", 0.875, 0.375, 0.3084], ["P", 0.625, 0.625, 0.3084], ["P", 0.875, 0.875, 0.3084], ["Ga", 0.0, 0.0, 0.2644], ["Ga", 0.25, 0.25, 0.2644], ["Ga", 0.0, 0.5, 0.2644], ["Ga", 0.25, 0.75, 0.2644], ["Ga", 0.5, 0.0, 0.2644], ["Ga", 0.75, 0.25, 0.2644], ["Ga", 0.5, 0.5, 0.2644], ["Ga", 0.75, 0.75, 0.2644], ["P", 0.125, 0.375, 0.2203], ["P", 0.375, 0.125, 0.2203], ["P", 0.125, 0.875, 0.2203], ["P", 0.375, 0.625, 0.2203], ["P", 0.625, 0.375, 0.2203], ["P", 0.875, 0.125, 0.2203], ["P", 0.625, 0.875, 0.2203], ["P", 0.875, 0.625, 0.2203], ["Ga", 0.0, 0.25, 0.1763], ["Ga", 0.25, 0.0, 0.1763], ["Ga", 0.0, 0.75, 0.1763], ["Ga", 0.25, 0.5, 0.1763], ["Ga", 0.5, 0.25, 0.1763], ["Ga", 0.75, 0.0, 0.1763], ["Ga", 0.5, 0.75, 0.1763], ["Ga", 0.75, 0.5, 0.1763], ["P", 0.125, 0.125, 0.1322], ["P", 0.375, 0.375, 0.1322], ["P", 0.125, 0.625, 0.1322], ["P", 0.375, 0.875, 0.1322], ["P", 0.625, 0.125, 0.1322], ["P", 0.875, 0.375, 0.1322], ["P", 0.625, 0.625, 0.1322], ["P", 0.875, 0.875, 0.1322], ["Ga", 0.0053, 0.9993, 0.0879], ["Ga", 0.2504, 0.2473, 0.0832], ["Ga", 0.9974, 0.5007, 0.0861], ["Ga", 0.2521, 0.748, 0.0877], ["Ga", 0.497, 0.0016, 0.0869], ["Ga", 0.7472, 0.2554, 0.0903], ["Ga", 0.4991, 0.496, 0.088], ["Ga", 0.7549, 0.7475, 0.0886], ["P", 0.1116, 0.3712, 0.0393], ["P", 0.3812, 0.1196, 0.0355], ["P", 0.1354, 0.8783, 0.0426], ["P", 0.3765, 0.6188, 0.0434], ["P", 0.6238, 0.3714, 0.0429], ["P", 0.8759, 0.1351, 0.0483], ["P", 0.6258, 0.8685, 0.0473], ["P", 0.8792, 0.6345, 0.0393], ["Ga", 0.9566, 0.268, 0.9952], ["Ga", 0.2867, 0.9576, 0.9918], ["Ga", 0.0309, 0.7439, 0.9968], ["Ga", 0.2298, 0.5139, 0.001], ["Ga", 0.5433, 0.2159, 0.9946], ["Ga", 0.7506, 0.0053, 0.0117], ["Ga", 0.5043, 0.747, 0.001], ["Ga", 0.734, 0.5152, 0.0015], ["O", 0.6791, 0.3458, 0.7374], ["O", 0.5016, 0.7629, 0.7484], ["O", 0.8005, 0.7323, 0.5007], ["O", 0.3486, 0.2627, 0.4966], ["Ti", 0.3741, 0.4085, 0.5417], ["O", 0.1645, 0.1142, 0.8117], ["O", 0.1633, 0.8695, 0.8025], ["O", 0.7121, 0.5101, 0.5346], ["Nd", 0.8426, 0.1818, 0.7322], ["O", 0.6111, 0.6311, 0.4606], ["O", 0.8327, 0.0528, 0.8933], ["O", 0.3921, 0.8864, 0.4617], ["O", 0.2405, 0.555, 0.8819], ["O", 0.4684, 0.4844, 0.493], ["Ti", 0.6268, 0.4136, 0.7901], ["Ti", 0.423, 0.4077, 0.9195], ["Ti", 0.5751, 0.3017, 0.6899], ["Ti", 0.1107, 0.656, 0.6774], ["Ti", 0.4694, 0.5763, 0.6317], ["Ti", 0.8701, 0.4414, 0.9126], ["Ti", 0.7214, 0.2954, 0.5512], ["O", 0.0447, 0.6934, 0.8553], ["Ti", 0.6258, 0.6589, 0.9059], ["O", 0.244, 0.7565, 0.5021], ["Ti", 0.2439, 0.0778, 0.6854], ["O", 0.3504, 0.7008, 0.6445], ["O", 0.6906, 0.2137, 0.6587], ["O", 0.2626, 0.385, 0.765], ["O", 0.023, 0.807, 0.94], ["O", 0.9848, 0.2928, 0.7727], ["O", 0.7053, 0.8322, 0.8013], ["O", 0.4931, 0.1853, 0.7123], ["O", 0.4734, 0.5704, 0.9016], ["Ti", 0.574, 0.5949, 0.5217], ["O", 0.8418, 0.3941, 0.9715], ["Ti", 0.4816, 0.1653, 0.5127], ["O", 0.9187, 0.8793, 0.7], ["O", 0.8397, 0.9419, 0.9654], ["O", 0.9463, 0.0063, 0.7782], ["Ti", 0.0099, 0.9992, 0.935], ["O", 0.5991, 0.042, 0.8765], ["O", 0.6026, 0.65, 0.64], ["Nd", 0.7816, 0.7582, 0.6527], ["O", 0.1068, 0.3298, 0.8512], ["O", 0.1572, 0.0162, 0.6341], ["Ti", 0.8598, 0.6188, 0.5368], ["O", 0.6226, 0.6386, 0.97], ["O", 0.7381, 0.6925, 0.7303], ["O", 0.5579, 0.6973, 0.844], ["O", 0.415, 0.8637, 0.849], ["O", 0.4733, 0.5317, 0.5715], ["O", 0.2917, 0.0191, 0.7397], ["O", 0.3236, 0.3548, 0.5952], ["Ti", 0.2184, 0.3609, 0.6406], ["Ti", 0.6129, 0.1471, 0.8282], ["O", 0.9069, 0.1308, 0.6561], ["Ti", 0.7513, 0.068, 0.6264], ["O", 0.5806, 0.1225, 0.4652], ["O", 0.5237, 0.5307, 0.7721], ["O", 0.0373, 0.6879, 0.5489], ["Nd", 0.5172, 0.9684, 0.7223], ["Ti", 0.3706, 0.6866, 0.8575], ["O", 0.0332, 0.4848, 0.9166], ["O", 0.8973, 0.9387, 0.6138], ["O", 0.7237, 0.1349, 0.5732], ["O", 0.7574, 0.5676, 0.9004], ["Nd", 0.9522, 0.1634, 0.8417], ["O", 0.9799, 0.5189, 0.4972], ["O", 0.4083, 0.8558, 0.9719], ["O", 0.7315, 0.9916, 0.7343], ["Ti", 0.0047, 0.9721, 0.6606], ["O", 0.1356, 0.6271, 0.449], ["Ti", 0.5797, 0.8835, 0.8427], ["O", 0.2778, 0.8691, 0.5733], ["Ti", 0.1221, 0.3724, 0.7925], ["Nd", 0.3388, 0.5598, 0.7378], ["O", 0.2621, 0.2399, 0.6767], ["Ti", 0.133, 0.6095, 0.5096], ["Ti", 0.7166, 0.9916, 0.9231], ["O", 0.8523, 0.3223, 0.8782], ["O", 0.2366, 0.4906, 0.529], ["Ti", 0.0932, 0.7088, 0.7977], ["O", 0.8941, 0.3686, 0.6898], ["O", 0.9984, 0.1623, 0.9518], ["O", 0.9757, 0.9402, 0.4955], ["O", 0.7429, 0.5237, 0.8005], ["O", 0.0668, 0.5304, 0.7869], ["O", 0.8226, 0.3613, 0.5929], ["O", 0.331, 0.3188, 0.8842], ["Ti", 0.2799, 0.8521, 0.631], ["O", 0.0484, 0.9999, 0.8793], ["O", 0.9534, 0.6232, 0.68], ["Ti", 0.6254, 0.6872, 0.7742], ["O", 0.7744, 0.2753, 0.4975], ["O", 0.5092, 0.7547, 0.5334], ["O", 0.2043, 0.5091, 0.6698], ["O", 0.3683, 0.9619, 0.6634], ["O", 0.4368, 0.0211, 0.5333], ["O", 0.4763, 0.4456, 0.6726], ["Ti", 0.1393, 0.0073, 0.7701], ["Ti", 0.1816, 0.4099, 0.8962], ["O", 0.5539, 0.3042, 0.8283], ["O", 0.3006, 0.6547, 0.8085], ["O", 0.5415, 0.0206, 0.7987], ["O", 0.1143, 0.8019, 0.6447], ["O", 0.6565, 0.8318, 0.9019], ["O", 0.7593, 0.1716, 0.8049], ["O", 0.9479, 0.7414, 0.7747], ["O", 0.1906, 0.0027, 0.9448], ["O", 0.0687, 0.3239, 0.6207], ["O", 0.0834, 0.0609, 0.7104], ["Nd", 0.253, 0.9909, 0.8705], ["O", 0.8293, 0.6768, 0.5879], ["Ti", 0.117, 0.687, 0.9069], ["Ti", 0.9115, 0.3028, 0.6385], ["Ti", 0.8414, 0.8861, 0.758], ["O", 0.646, 0.0907, 0.9719], ["O", 0.1649, 0.6919, 0.7304], ["O", 0.1369, 0.1234, 0.4697], ["Ti", 0.3854, 0.8562, 0.5229], ["Nd", 0.0504, 0.8925, 0.5564], ["O", 0.544, 0.2879, 0.5468], ["Nd", 0.8875, 0.5302, 0.7447], ["O", 0.2837, 0.4213, 0.9542], ["O", 0.1447, 0.6352, 0.9729], ["O", 0.6613, 0.9494, 0.6479], ["O", 0.5294, 0.3142, 0.947], ["O", 0.2499, 0.7787, 0.8926]]}, "definitions": "The barrier for holes is the channel's valence edge less the insulator's, and that for electrons is the insulator's conduction edge less the channel's. By our own rule, the glass's valence edge passes over one filled level for every 20 anions, which in oxides usually puts it 0.2 to 0.7 eV under the highest, and with nitrogen can put it further. Its conduction edge passes over up to as many empty levels that are spread over fewer than ten atoms.", "run_times": ["r²SCAN and HSE06 on the channel's crystal in our DFT code (8 atoms): 15 s on 16 vCPUs (AMD EPYC).", "melt, quench and vibrations of the glass with PET-MAD, 6 runs (116 atoms): 944 to 1,471 s each on 4 vCPUs (Intel Xeon).", "r²SCAN relaxation of the glass in our DFT code, 6 runs (116 atoms): 334 to 1,720 s each on 16 vCPUs (AMD EPYC, Intel Xeon).", "levels of the glass in our DFT code, once with HSE06 and twice with dielectric-dependent PBE0, 6 runs (116 atoms): 330 to 519 s each on 16 vCPUs (AMD EPYC).", "melt and quench of the insulator on the channel with PET-MAD, 10 runs (216 atoms): 492 to 1,669 s each on 16 vCPUs (AMD EPYC, Intel Xeon).", "r²SCAN relaxation of the stack in our DFT code, 10 runs (216 atoms): 190 to 323 s each on 16 vCPUs (AMD EPYC, Intel Xeon)."]}